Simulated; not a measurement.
{"formula": "Co3(P2O7)2", "space_group": "P2_1/c", "property": "band gap", "method": {"name": "HSE06, without phonons or spin–orbit coupling", "program": "dft", "known_error": "In our tests on 44 magnetic insulators of 3d metals, HSE06 missed the measured gap, mostly an edge of absorption, by 0.7 eV on average, and was usually too wide."}, "notes": ["HSE06 can hold up moments and open a false gap in a compound that is really a metal, as many with one d electron or a mixed valence are.", "Coordinates of k are in the reciprocal axes of the conventional cell.", "The remaining notes are on the crystal's structure and ground state.", "r²SCAN+U can choose the wrong magnetic order, or give one to a crystal that really has none."], "caution": "Some of these results are doubtful; see the notes after them.", "structure": {"cell": {"a": 7.196, "b": 7.783, "c": 9.269, "beta": 109.77}, "sites": [["Co", "2a", 0, 0, 0], ["Co", "4e", 0.1956, 0.1251, 0.5312], ["P", "4e", 0.1137, 0.7121, 0.8019], ["P", "4e", 0.4007, 0.0406, 0.2895], ["O", "4e", 0.0011, 0.2137, 0.8711], ["O", "4e", 0.0345, 0.5796, 0.8884], ["O", "4e", 0.1312, 0.615, 0.3795], ["O", "4e", 0.2664, 0.1069, 0.1318], ["O", "4e", 0.3257, 0.6507, 0.8095], ["O", "4e", 0.3721, 0.152, 0.4137], ["O", "4e", 0.3851, 0.5127, 0.1923]], "relaxed_in": "r²SCAN+U (U = 2.3 eV on Co)", "starting_structure": "a calculated one from the Materials Project"}, "values": {"band_gap_eV": 0.33, "gap_type": "direct", "valence_top_at": "zone-boundary point k = (0, 0.5, 0.5)", "conduction_bottom_at": "zone-boundary point k = (0, 0.5, 0.5)", "least_direct_gap_eV": 0.33, "sizes_of_the_largest_moments_within_atomic_spheres_μB": {"Co": 3.12, "O": 0.11}}, "ground_state": {"method": "r²SCAN+U", "program": "dft", "energy_above_hull_meV_per_atom": 42, "band_gap_eV": 0.21, "magnetic_order": "antiferromagnetic", "kind_of_order_is_decided_in_this_method": false}, "notes_on_the_results": {"notes": ["The conduction bands are as low at the zone-boundary point k = (0, 0.5, 0), to within 0.01 eV.", "HSE06's state is the lower of two that were found with the d or f orbitals filled differently, by 2 meV per atom."]}, "run_times": {"this_property": ["HSE06 single point with band energies, 5 runs (42 atoms, 20 k-points, spin-polarised): from 1.7 min to 2.5 min (both of those: bands at 8 k-points) on 32 vCPUs (AMD EPYC), summing to 10 min.", "PBEsol+U single point, 2 runs (42 atoms, 6 k-points, spin-polarised): 19 to 28 s each on 4 vCPUs (AMD EPYC).", "PBEsol+U search for the lowest filling of the orbitals (42 atoms, 6 k-points, spin-polarised, light settings): 3.3 min on 4 vCPUs (AMD EPYC).", "Together these used 5.6 vCPU-hours."]}}